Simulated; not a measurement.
{"formula": "C8H10N4Se2", "space_group": "C2/c", "property": "relaxed structure and formation energy", "method": {"name": "r²SCAN+rVV10", "program": "dft", "known_error": "On molecular and organic crystals with hydrogen in our tests, none with a Hubbard U, it put 14 formation energies 0.1 eV per atom below their measured enthalpies, and made volumes 5% too small, on average. Its competing phases and elements may have used any of our builds. Put on one zero, their energies agreed within 0.13 meV per atom in nine of ten, but about one magnetic run in fifty ended in another state."}, "notes": ["The hull is built from a list of measured and predicted phases of these elements, in the same method. Most of those were relaxed by a learned potential and then loosely by DFT, which in a few left the potential's cell as it was.", "The formation energy leaves out zero-point energy, which matters with so much hydrogen.", "The cohesive energy is relative to free atoms, and not to free molecules.", "An organic compound can lie far above the hull and still keep, since its bonds change only over high barriers.", "The groups are judged by their atoms' distances, and leave out bonds to metals.", "A label such as C1 counts that element's sites, in the structure's order.", "The formation energy is relative to graphite, H₂ molecules, N₂ molecules and trigonal Se.", "Our list of phases has no other structure of this formula, so none was compared.", "In a crystal of molecules, the gap in r²SCAN+rVV10 was typically 35 to 45% narrower than by G₀W₀ in our tests."], "values": {"formation_energy_eV_per_atom": 0.011, "energy_above_hull_meV_per_atom": 223, "cohesive_energy_eV_per_atom": 4.56, "band_gap_eV": 2.24, "gap_is_direct": true, "least_direct_gap_eV": 2.24, "density_g_per_cm3": 2.1, "volume_Å3_per_atom": 10.52, "magnetic_order": "none", "covalent_groups_of_non_metals_per_formula_unit": {"C8H10N4Se2": 1}, "dimensions_of_bonding": 0, "is_polar": false, "nearest_neighbours_Å": {"C–H": 1.08, "C–N": 1.33, "C–Se": 1.88}, "neighbours": {"C1": "3 H at 1.09 Å and 1 N at 1.45 Å", "C2": "2 N at 1.33 and 1.37 Å (111° apart) and 1 Se at 1.88 Å", "C3 and C4": "1 H at 1.08 Å, 1 N at 1.36 to 1.37 Å and 1 C at 1.38 Å (N–C–C 106 to 110°)", "H1, H2, H3, H4 and H5": "1 C at 1.08 to 1.09 Å", "N1": "3 C (2 at 1.37 and 1 at 1.45 Å)", "N2": "2 C at 1.33 and 1.36 Å (105° apart)", "Se": "1 C at 1.88 Å and 1 Se at 2.40 Å (C–Se–Se 98°)"}, "lowest_mixture_of_other_formulas": [{"formula": "C", "share_of_atoms": 0.304}, {"formula": "NH3", "space_group": "P2_13", "share_of_atoms": 0.3, "formation_energy_eV_per_atom": -0.365, "structure_is_from": "the Materials Project"}, {"formula": "(NH4)2Se5", "space_group": "P2_1/c", "share_of_atoms": 0.25, "formation_energy_eV_per_atom": -0.278, "structure_is_by_analogy": true}, {"formula": "C3H6N6", "space_group": "P2_1/c", "share_of_atoms": 0.146, "formation_energy_eV_per_atom": -0.23}], "energy_above_that_mixture_meV_per_atom": 223}, "measured": ["The calculation began from the structure of COD 4112296 (Journal of the American Chemical Society, 2004, doi:10.1021/ja039860g).", "Measured: volume 11.21 Å³/atom (293 K, diffraction)."], "structure": {"cell": {"a": 12.099, "b": 7.475, "c": 11.285, "beta": 98.14}, "sites": [["C", "8f", 0.0969, 0.2048, 0.0495], ["C", "8f", 0.1264, 0.3349, 0.85], ["C", "8f", 0.1433, 0.479, 0.5022], ["C", "8f", 0.1601, 0.3915, 0.3987], ["H", "8f", 0.0102, 0.1625, 0.026], ["H", "8f", 0.152, 0.091, 0.0425], ["H", "8f", 0.1438, 0.4368, 0.5938], ["H", "8f", 0.1089, 0.2575, 0.1404], ["H", "8f", 0.1791, 0.2518, 0.3877], ["N", "8f", 0.1224, 0.3469, 0.9702], ["N", "8f", 0.1489, 0.4924, 0.8045], ["Se", "8f", 0.1003, 0.1233, 0.7606]], "relaxed_in": "r²SCAN+rVV10", "before_relaxation": {"source": "a measured one from the Crystallography Open Database", "space_group": "C2/c", "cell": {"a": 12.618, "b": 7.536, "c": 11.418, "beta": 97.45}, "sites": [["C", "8f", 0.0966, 0.212, 0.0459], ["C", "8f", 0.1233, 0.336, 0.8461], ["C", "8f", 0.1463, 0.4794, 0.4938], ["C", "8f", 0.1625, 0.3979, 0.3923], ["H", "8f", 0.0356, 0.2468, 0.0827], ["H", "8f", 0.0813, 0.1032, 0.0034], ["H", "8f", 0.1514, 0.4288, 0.5686], ["H", "8f", 0.1569, 0.195, 0.1054], ["H", "8f", 0.181, 0.279, 0.3867], ["N", "8f", 0.1211, 0.3499, 0.9645], ["N", "8f", 0.1483, 0.4873, 0.7986], ["Se", "8f", 0.094, 0.1276, 0.7574]]}}, "notes_on_the_results": {"notes": ["DFT reaches this structure both by itself and after a learned potential has taken the relaxation's first steps. No distortion of lower symmetry was looked for, except any that an order of spins or orbitals brings, so the crystal may be unstable against one.", "Its volume ends 6% smaller than in the measured structure from which it began. The calculation leaves out thermal and zero-point expansion.", "The strongest bonds, judged by their lengths, form separate C₈H₁₀N₄Se₂ groups, and the shortest contact between those is H–N at 2.41 Å. Between atoms other than H it is N–Se at 3.37 Å.", "No moments survive from a start with parallel spins.", "The band gap is direct, at Γ."]}, "run_times": {"relaxation_and_ground_state": ["The learned potential PET-MAD, first guess at the structure, which DFT may not use (48 atoms): 44 s on 4 vCPUs (AMD EPYC).", "r²SCAN+rVV10 single point, 2 runs (48 atoms, 18 k-points, spin-polarised): 11 s each on 16 vCPUs (AMD EPYC).", "r²SCAN+rVV10 relaxation, 4 runs (48 atoms): from 17 s (18 k-points, 6 steps) to 26 s (18 k-points, 14 steps) on 16 vCPUs (AMD EPYC), summing to 82 s.", "r²SCAN+rVV10 single point with band energies, 2 runs (48 atoms, 18 k-points): 7 s (bands at 5 k-points) and 15 s (bands at 54 k-points) on 16 vCPUs.", "Together these used 37 vCPU-minutes."]}}